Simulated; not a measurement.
{"formula": "ZnAu2(CN)4", "space_group": "C2/c", "property": "Bader charges", "method": {"name": "r²SCAN, with Bader's analysis of the density", "program": "our DFT code", "known_error": "In our tests on over 100 crystals, our DFT code's and VASP's mean charges of an element differed by 0.01 e in the median, and by about 0.3 e at most, in perchlorates, where our DFT code's match a calculation with all the electrons."}, "notes": ["A Bader charge is not an oxidation state: in a salt it's usually smaller, and in an alloy it also counts how the atoms share the space.", "Our own script averages the atoms' charges, and gives any maximum of the density on a bond between two like atoms of a non-metal or metalloid to those atoms.", "The values leave out spin–orbit coupling.", "The remaining notes are on the crystal's structure and ground state.", "A real form can lie above another if it is made at high pressure or temperature. DFT can also misrank two forms, as r²SCAN puts rutile above anatase, and hcp Co above bcc.", "The gap in r²SCAN is typically 20 to 30% too narrow, by our tests.", "With spin–orbit coupling a gap in r²SCAN is usually too narrow, so it needn't be nearer the real one than the gap without."], "caution": "The crystal's structure or ground state is in some doubt; see the notes after the results.", "structure": {"cell": {"a": 9.993, "b": 10.683, "c": 15.686, "beta": 98.73}, "sites": [["Zn", "8f", 0.228, 0.4676, 0.2432], ["Au", "4a", 0, 0, 0], ["Au", "4c", 0.25, 0.25, 0], ["Au", "8f", 0.079, 0.3025, 0.5095], ["C", "8f", 0.0081, 0.3781, 0.0995], ["C", "8f", 0.0881, 0.0051, 0.3956], ["C", "8f", 0.1613, 0.2257, 0.6192], ["C", "8f", 0.2247, 0.3428, 0.8898], ["N", "8f", 0.0685, 0.4202, 0.1618], ["N", "8f", 0.1428, 0.0042, 0.3357], ["N", "8f", 0.2069, 0.1722, 0.681], ["N", "8f", 0.2131, 0.4003, 0.8266]], "relaxed_in": "r²SCAN", "starting_structure": "a measured one from the Crystallography Open Database"}, "values": {"mean_charges_e": {"Zn": 1.39, "Au": 0.35, "C": 0.94, "N": -1.46}, "mean_basin_volumes_Å3": {"Zn": 11.3, "Au": 28.0, "C": 11.7, "N": 20.7}}, "ground_state": {"method": "r²SCAN", "program": "our DFT code", "energy_above_hull_meV_per_atom": 281, "magnetic_order": "none"}, "notes_on_the_results": {"notes": ["The basins leave out 5% of the cell, where the density is under 0.001 electrons per bohr³.", "The remaining notes are on the crystal's structure and ground state.", "Another structure of this formula, one from the Materials Project in space group P6_222, lies 8 meV per atom below the crystal.", "The ground state's band edges weren't searched for again with spin–orbit coupling, so its gap with that may be too wide."]}, "run_times": {"this_property": ["Our DFT code, r²SCAN single point with Bader charges (44 atoms, 50 k-points): 33 s on 16 vCPUs (AMD EPYC)."]}}